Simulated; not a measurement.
{"formula": "Yb3P2S8", "space_group": "P-3m1", "property": "optical response and colour of a metal", "method": {"name": "r²SCAN+rVV10", "program": "dft", "known_error": "In our tests on 21 metals, its reflectance near 633 nm missed the measured one by 4 percentage points in the median, but by 19 to 28 in copper, TiN and AuAl₂, and in an earlier test by 38 in VN."}, "notes": ["The spectrum is that of independent particles, without local fields or spin–orbit coupling. The free electrons' damping isn't calculated, but taken as 0.1 eV. The transitions between bands are smeared by 0.1 eV, and their lifetimes, which would smooth peaks and dips, are left out.", "A reflectance is a flat surface's at normal incidence, and the colour is that of its mirror reflection in daylight. They and ε are means over polarisations. The film is free-standing and has that mean ε, and the sunlight is AM1.5G. The sphere is far smaller than the wavelength, and a value for a range is a mean over photon energy.", "Correlation, which makes the electrons of a narrow f band heavier, is left out, so the real plasma energies are probably lower. r²SCAN+rVV10 misplaces the f levels of Yb, so the transitions from or to them are unreliable.", "The lowest plasmon is taken as the first energy at which ε₁ rises through zero with an ε₂ under 2, or under 5 if that zero is sharp. The strongest peak of energy loss can lie far higher. Over 8 eV ε₁ often grazes zero, so the plasmon can be many eV wide, and another zero could have counted. Its energy hasn't been tested against measurement.", "The remaining notes are on the crystal's structure and ground state.", "r²SCAN binds trivalent Yb too weakly, by about 0.6 eV for each Yb atom beyond its usual error, and divalent YbCl₂ by 0.4, in our tests against measurement."], "caution": "The crystal's structure or ground state is in some doubt; see the notes after the results.", "structure": {"cell": {"a": 8.186, "c": 5.94}, "sites": [["Yb", "3e", 0.5, 0, 0], ["P", "2d", "1/3", "2/3", 0.3929], ["S", "2d", "1/3", "2/3", 0.7522], ["S", "6i", 0.1953, 0.8047, 0.2853]], "relaxed_in": "r²SCAN+rVV10", "starting_structure": "a calculated one from the Open Quantum Materials Database"}, "values": {"unscreened_plasma_energy_of_free_electrons_eV": 0.71, "least_unscreened_plasma_energy_over_polarisations_eV": 0.65, "polarisation_of_plasmon_and_onset": "along c", "lowest_plasmon_eV": 17.49, "interband_onset_eV": null, "reflectance_percent": {"450 nm": 15, "550 nm": 15, "633 nm": 15, "650 nm": 16}, "permittivity_at_633_nm": {"ε1": 4.6, "ε2": 1.8}, "interband_ε2": {"0.5 eV": 7.8, "0.75 eV": 5.1, "1 eV": 4.1, "1.25 eV": 1.0, "1.5 eV": 0.61, "2 eV": 1.7, "3 eV": 1.1, "5 eV": 4.4}, "colour_CIELAB": {"L*": 46, "a*": 1, "b*": 0, "C*": 1}, "sunlight_absorbed_by_an_opaque_piece_percent": 84, "daylight_through_a_10_nm_film_percent": 82, "width_of_hyperbolic_range_eV": 0.0, "absorption_of_a_small_sphere_in_water_um2_per_um3": {"400 to 700 nm": 4.9, "700 to 1350 nm": 4.4}, "mean_interband_ε2_from_800_to_2500_nm": 3.4}, "ground_state": {"method": "r²SCAN+rVV10", "program": "dft", "energy_above_hull_meV_per_atom": 101, "magnetic_order": "none"}, "notes_on_the_results": {"notes": ["The free electrons' plasma energy is 0.71 eV (0.6 across c and 0.8 along c). The plasmon is given for light polarised along c, where the crystal conducts best. That polarisation's ε₁ first rises through zero at 0.16 eV, but with an ε₂ of 22 that is too damped to count as a plasmon. The lowest zero that is sharp, or has little loss, is the plasmon at 17.49 eV.", "Up to 8 eV, the mean ε₂ of the transitions between bands has local peaks of 1.8 at 1.9 eV and 7.2 at 7.6 eV. For light polarised along c, the ε₂ of the transitions between bands is already over 1 at 0.3 eV, the lowest energy that is looked at, so no onset is given. A clear window, in which it stays under 1 just above the plasmon, is looked for only where the plasmon lies under 5 eV.", "Between 0.5 and 5 eV, a small sphere of it in water absorbs with its most prominent peak at 1.08 eV, where its cross-section for each volume is 9.2 μm² per μm³ and ε is −0.05 + 4.8i for the polarisation that absorbs most. By 5 eV that cross-section has risen further, to 21. The sphere's plasmon needs ε₁ near −3.5 and a small ε₂.", "The remaining notes are on the crystal's structure and ground state.", "r²SCAN puts ytterbium's filled 4f states too high, which often closes a gap. In that functional the crystal's electrons nearly fill whole bands, so the real one may well be a semiconductor.", "Spin–orbit coupling takes the ground state's density of states at the Fermi level from 0.50 to 0.33 per eV per atom. So large a change may come from a sharp peak, and is then unreliable."]}, "run_times": {"this_property": ["r²SCAN+rVV10 single point with independent-particle optics (13 atoms, 243 k-points, 176 bands, k·p interpolation between the k-points): 94 s on 16 vCPUs (Intel Xeon)."]}}